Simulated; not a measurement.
{"film": "amorphous In–Zn oxide (In:Zn = 1:1)", "defect": "an oxygen vacancy", "series": "Oxygen vacancies in amorphous In–Zn oxide (In:Zn = 1:1), from site to site", "method": "Plane-wave PAW DFT in our DFT code, at the one k-point (¼, ¼, ¼) and at the film's own fixed lattice. r²SCAN found the structures, with the middle of a smooth cutoff at 330 eV in the searches and then at 540 eV. HSE06, DD-PBE0 and HISS are single points at those structures, at 510 eV. DD-PBE0 has 1/ε∞ = 0.248 of exact exchange, by the film's calculated ε∞, and HISS is a double range-separated hybrid. An even number of electrons was relaxed without spin, and then tested for a lower magnetic state in r²SCAN, but in the hybrids only at saddles with a narrow gap. \"HSE06, relaxed\" is no single point, but has each structure converged again in HSE06. At each charge DFT relaxed starting structures about the site, and for a full shell that stayed there a learned potential proposed more. The lowest form at the site was taken, which needn't be the lowest in the cell. Where hops were searched, it then settled, step by step, into any lower minimum that it reaches with its electrons kept, either over less than 0.2 eV or, if that minimum is no hop away, by a way no higher than its lowest hop. Values are for the settled form unless they say otherwise. A vacancy lies at that O site of the perfect film which is left over when all O are matched to those by the least movement, so it can move while trapped electrons stay on some of the same metals. An ionised one often settles at another site, and its main level then includes that move. Annealing, which wasn't done, would let an ionised one find lower sites and the glass close up further about it, and so raise its levels. A formation energy has the Fermi level at the conduction edge, counts O from ½O₂ and H from ½H₂ at rest, and has Kumagai and Oba's correction for a charge's images. A level (q/q′) is the Fermi level at which those charges tie. Levels are counted from the same method's conduction edge in the perfect cell, with its atoms at rest, so a negative one is in the gap and a positive one in the band. That edge is at Γ, from a 2×2×2 mesh. Electrons that spread over more than a quarter of the atoms are the band's, and give no value. Atoms' shares and charges, lengths and harmonic wavenumbers are r²SCAN's. A free energy adds the ideal gas and three modes for each atom that comes or goes, and no other change in the film's vibrations or edges. To see whether the glass itself had relaxed, each full shell's form was undone, with any missing O put back in the best of up to 25 holes. A form one hop away wasn't, and may include such a gain. It's the end of one of the lowest few hops, and others may end lower. In, Ga and Zn count as bonded to O within 2.65, 2.35 and 2.5 Å, and to H within 2.45, 2.2 and 2.25. A bond to O is broken or made if it passes that by 0.15 Å on both sides. Coordinates are in Å from the O, the vacant site, the H or the middle of two H.", "film's_making": "The film is modelled by 7 cubic, periodic and stoichiometric cells of 162 atoms, with no surface and no hydrogen of their own. A learned potential cooled each from a melt, at 10 K/ps from 1,900 to 700 K, at no pressure. 5 more of this film's cells were dropped for beginning to crystallise. r²SCAN relaxed the cells to zero pressure, though a cube keeps a shear stress of about 1 GPa, and aged them: it put a vacancy (neutral, and +2) or a proton at each O, or a hydride beside each metal atom, relaxed, undid that and relaxed again, and kept any form that was over 0.04 eV lower with no O–O or metal–metal bond. A wider search can still find lower ones. A sputtered or ALD film isn't made so, and its structure may differ.", "known_errors": "At 34 sites r²SCAN's search was repeated with twice the effort and another seed. Of their 60 forms, 49 kept their energy within 0.05 eV. Seven came out lower, by up to 0.4 eV (about 30% of r²SCAN's gap), and four higher, by up to 0.75. Forms in five compositions were relaxed again in cells eight times as large, in r²SCAN at the lower cutoff and with no new search. Some bare vacancies then gave their electrons to the band, and fell by 0.4 to 1.5 eV (30% of r²SCAN's gap or more), so the small cell can hold forms that a film wouldn't. They were all three neutral ones whose filled level lay within 0.3 eV of the conduction edge, three of 13 from there to 0.7, and seven of nine at +1 within 0.6, but none of 13 deeper forms. With electrons kept at the defect, 39 levels moved by 0.05 eV (root mean square; 4% of that gap), and 81 formation energies by 0.06, but 20 others, in which more than five atoms move over 0.5 Å, by 0.18 (15%). At the same structures, 16 r²SCAN levels differed in VASP by 0.04 eV, and 40 formation energies by 0.07 (root mean squares; 3 and 5% of the gap). From each method's conduction edge, 29 levels lay on average 0.57 eV higher in r²SCAN than in the RPA with G₀W₀'s edge, and 0.40 higher in HSE06 (19 and 14% of G₀W₀'s gap). DD-PBE0's and HISS's differed from the RPA's by 2 and 5% of it (root mean squares), though their gaps are 17% wider. Where the ionised vacancy barely stays at its site, how far it settles depends on the search. ", "lab_check": "We found no measured thermodynamic level or formation energy of this defect in an amorphous film, so those and their trends with composition are unchecked. In crystalline ZnO, each method makes the vacancy deep, with no stable +1 charge, as is observed. Its filled level's depth there was 32% (1.0 eV) less than its absorption peak's energy in HSE06, which misses our bar of 0.8 eV, and 9 to 11% less in DD-PBE0 and HISS. With no bar set, 53 neutral vacancies' filled levels in amorphous InGaZnO₄ were compared with the mean optical depths of states in two sorts of transistor, which were put down to vacancies only by comparison with DFT. On average HSE06's were 17 and 31% too shallow, DD-PBE0's 36 and 13% too deep, and HISS's within 15%. HSE06's gap of amorphous InGaZnO₄ is 21% under measured ones, and DD-PBE0's and HISS's are 8 to 9% over.", "cell": {"atoms": "In36 Zn36 O90", "side_Å": 12.77, "film's_density_g/cm³": 6.32}, "site": "cell 2, site 135 (In4), an O that was chosen at random, apart from its cell's others", "that_O_in_the_perfect_film": {"its_metals_(and_how_many_O_each_has)": "In at 2.10 Å (5 O), In at 2.14 Å (6 O), In at 2.17 Å (5 O), In at 2.18 Å (5 O)", "Bader_charge_e": -1.28, "electron's_potential_energy_over_the_mean_at_O_eV": -0.31, "atoms_within_3.5_Å_xyz": "O 0.00 0.00 0.00; In 2.00 0.57 0.30; In -0.36 -1.50 1.48; In -1.03 1.89 -0.26; In -0.40 -0.93 -1.93; O 1.98 -1.62 0.81; O -1.27 -2.31 -0.50; O -1.35 0.94 -2.19; O 0.97 2.60 -0.26; O -1.79 1.53 1.61; O 1.40 -1.90 -2.31; O 2.48 0.91 2.22; O 0.34 -0.78 3.37; O 3.06 0.86 -1.45"}, "cell's_gap_eV": {"r²SCAN": 0.89, "HSE06": 2.0, "DD-PBE0": 2.66, "HISS": 2.88, "HSE06, relaxed": 2.04}, "calculated_static_permittivity_in_the_correction": 14.6, "charges": [{"charge": "+2", "starting_structures": "27, of which 12 went to another place or bonding", "has_settled_at_another_O_site": {"its_metals_(and_how_many_O_each_has)": "Zn at 2.00 Å (5 O), In at 2.12 Å (5 O), In at 2.23 Å (6 O), In at 2.35 Å (5 O)", "Bader_charge_e": -1.29, "electron's_potential_energy_over_the_mean_at_O_eV": 0.08}, "from_the_chosen_site_Å": 2.79, "film's_change": {"furthest_move": "O by 1.58 Å", "move_over_0.5_Å": "3 O and 1 Zn", "bonds_broken": "2 In–O and 2 Zn–O", "bonds_made": "3 In–O and 1 Zn–O"}, "atoms_within_3.5_Å_xyz": "O -0.26 -1.47 -0.41; Zn 0.73 -0.49 -1.92; In -2.10 -0.59 0.03; O -1.46 1.14 1.48; In 0.08 2.39 0.83; In 1.42 -2.25 0.54; O -0.86 0.87 -2.57; O 1.74 1.50 1.92; O 2.37 -1.72 -1.20; O 1.53 -1.69 2.46; O 2.04 0.78 -2.56; O 1.41 3.02 -0.59; Zn -2.09 2.08 -1.72; O -2.51 -1.44 1.86; O -2.45 -1.55 -1.90; O -3.27 1.03 -0.56", "formation_energy_eV": {"r²SCAN": 2.45, "HSE06": 2.6, "DD-PBE0": 3.21, "HISS": 3.68, "HSE06, relaxed": 2.69}, "of_which_the_images'_correction_in_r²SCAN_eV": 0.37, "formation_energy_at_the_chosen_site,_before_it_settles_eV": {"r²SCAN": 2.48, "HSE06": 2.63, "DD-PBE0": 3.24, "HISS": 3.68, "HSE06, relaxed": 2.72}}, {"charge": "+1", "starting_structures": "3, of which 3 gave electrons to the conduction band", "no_form": "r²SCAN found none here, and the hybrids weren't tried."}, {"charge": "0", "starting_structures": "35, of which 22 gave electrons to the conduction band", "trapped_electrons": {"of_the_highest_filled_level": "In with 4 O has 15% (and gains 0.54 e), In with 5 O has 7% (and gains 0.24 e)", "closest_of_those_metals": "In–In at 3.23 Å, against 3.60 in the perfect film"}, "film's_change": {"furthest_move": "Zn by 0.61 Å", "move_over_0.5_Å": "1 Zn and 1 O", "bonds_broken": "2 Zn–O", "bonds_made": "1 In–O and 1 Zn–O"}, "atoms_within_3.5_Å_xyz": "In 1.83 0.53 0.21; In -0.17 -0.76 -1.97; In -0.35 -1.55 1.58; O -1.14 -2.02 -0.40; In -1.05 2.10 -0.21; O -1.52 1.25 1.60; O 1.84 -1.67 0.87; O -1.32 1.00 -2.04; O 0.99 2.57 -0.36; O 2.46 0.89 2.12; O 1.56 -1.88 -2.34; Zn 2.00 -2.78 -0.70", "trapped_electrons'_Kohn–Sham_level_eV": {"r²SCAN": 0.14, "HSE06": -0.18, "DD-PBE0": -0.76, "HISS": -0.41, "HSE06, relaxed": -0.55}, "formation_energy_eV": {"r²SCAN": 3.44, "HSE06": 3.28, "DD-PBE0": 3.33, "HISS": 3.95, "HSE06, relaxed": 3.25}}], "level_(+2/0)_from_the_conduction_edge_eV": {"r²SCAN": 0.5, "HSE06": 0.34, "DD-PBE0": 0.06, "HISS": 0.13, "HSE06, relaxed": 0.28}, "stable_charge_at_the_conduction_edge,_before_any_hop": {"r²SCAN": "+2", "HSE06": "+2", "DD-PBE0": "+2", "HISS": "+2", "HSE06, relaxed": "+2"}, "those_methods_agree_on_it": true, "levels_with_every_charge_at_the_chosen_site_eV": {"(+2/0)": {"r²SCAN": 0.48, "HSE06": 0.32, "DD-PBE0": 0.04, "HISS": 0.14, "HSE06, relaxed": 0.26}}, "notes": ["At charge 0, in r²SCAN and HSE06, the highest filled level lies over the conduction edge or within 0.3 eV of it, so in a larger cell the band may take its electrons.", "At charge 0, r²SCAN's search found a way under 0.2 eV high on which it gives electrons to the conduction band."], "note_on_the_runs": "A run of rough relaxations has up to four, with the time of all and the steps of the longest.", "run_times": ["rough r²SCAN relaxations of a search, in our DFT code, 35 runs (161 to 162 atoms): 50 to 546 s each on 8 vCPUs (AMD EPYC).", "relaxations with a learned potential, and not DFT, 2 runs (161 atoms): 7 to 8 s each on one shared H100.", "r²SCAN relaxation and single point, in our DFT code, 6 runs (161 to 162 atoms): 210 to 343 s each on 8 vCPUs (AMD EPYC).", "single points in HSE06, DD-PBE0, HISS, with the search for lower states, in our DFT code, 4 runs (161 to 162 atoms): 45 to 70 s each on one H200.", "HSE06 relaxation and single point, in our DFT code, 4 runs (161 to 162 atoms): 23 to 31 s each on one H200.", "the molecule O₂ in each method, in our DFT code (2 atoms): 44 s on one H200.", "r²SCAN force constants by finite differences, in our DFT code (162 atoms): 191 s on 8 vCPUs (AMD EPYC).", "single points in r²SCAN, HSE06, DD-PBE0, HISS, with the search for lower states, in our DFT code (162 atoms): 122 s on one H200.", "single points in HSE06, with the search for lower states, in our DFT code (162 atoms): 38 s on one H200."]}